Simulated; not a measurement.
{"step": "BH3* → BH2* + H*", "covered_by": "hfac*, 2 in the cell, or 1.3 a nm²", "abbreviations": {"hfac": "hexafluoroacetylacetonate, C5HO2F6"}, "face": "Rh(111)", "about": "Part of a network of reactions for the thermal atomic layer deposition of Rh on itself. The slab was cut from the crystal at rev-vdW-DF2's lattice (a = 3.811 Å), and is 6.6 Å thick, with its lowest 50% of atoms held. In rev-vdW-DF2's tests of this slab with Cl, CO and an adatom, a finer k-mesh than the energies' moved an energy of adsorption by up to 0.01 eV (0.6%), a wider cell (where the site was the same) by 0.04 eV (2.1%), and more held layers by 0.06 eV (3.0%), where the percentages are of those energies' mean size. The clean slab has no moment in rev-vdW-DF2, but r²SCAN+rVV10 has a magnetic state that is 3 meV an atom lower, which isn't used.", "method": "Plane-wave PAW DFT in our DFT code. rev-vdW-DF2 made the structures and vibrations, from starts that learned potentials proposed, and r²SCAN+rVV10, optB88-vdW and RPBE are single points on those structures. optB88-vdW is close kin to rev-vdW-DF2, so their agreement shows little. RPBE has no dispersion, so it binds large fragments too weakly, to the slab and to each other. A star marks what is adsorbed. Energies are electronic, with no zero-point energy unless they say so. PET-MAD ran with D3 dispersion. The slab is Rh100, with its lowest 50 atoms held, in a cell of 1.57 nm² by 25 Å, with a dipole correction. Its k-mesh is 2×2 shifted for structures and 3×3 for energies, which are extrapolated from a Gaussian smearing of 0.2 eV. Each energy had a search for lower electronic states. rev-vdW-DF2's also tested for a magnet, and the other methods have spin only where it found one. In a bond or a structure the slab's atoms are marked (s) and the layer's (l), and z is from the slab's highest atom under the layer alone. Atoms count as bonded within 1.22 times the sum of their covalent radii plus 0.1 Å, and hollows of different stacking aren't told apart. Wavenumbers are with the slab held still, so by the reduced mass the stretch of a bond to one of its atoms is too low, by up to about half where that atom is much the lighter. The layer is held still too, so the stretch of a heavy atom's bond to one of its light atoms can be several times too low. The layer's copies are spectators, and whatever the equation names is added to them. Every structure has that same count, which stay whole on the slab but are arranged anew, and its energy is taken against the layer alone, as its own search arranged it, which needn't be the lowest way. What is added can squeeze the spectators into the rest of a small cell, which can cost more than on a wide face at this coverage. Only a metal atom that is added, bare or in a complex, may bond to spectators, and not if one of its ligands is their like. Any other bond to one counts as another species, and so as another step. Whether such a layer would form, or last at a process's temperature, isn't tested here. Each reactant and product is at its lowest found, in a cell of its own with the whole layer.", "the_layer_alone_in_rev-vdW-DF2": {"copies_by_their_bonds": {"C to 1 Rh (×3); O to 1 Rh; O to 2 Rh": 2}}, "search": "The learned potential PET-MAD began 18 scans and 40 guesses with the bonds half made, tried tops in 64 further arrangements of the spectators, and refined the lowest. DFT tried 3 of its lowest paths, and a lower one may exist. Moves between sites, of the spectators too, are taken to be faster than the step.", "known_errors": ["Against 15 barriers of small molecules on Ru, Rh, Ir and NiAl, derived from measurements (three are those of functionals that match molecular beams, one of them RPBE), the mean absolute error was 0.41 eV (46% of the mean size) in rev-vdW-DF2, 0.50 (55%) in r²SCAN+rVV10, 0.35 (39%) in optB88-vdW and 0.16 (18%) in RPBE. On average rev-vdW-DF2 put the 7 from the gas 0.56 eV (77%) too low, the 5 splittings on the surface 0.29 eV (31%) too low and the 3 recombinations 0.28 eV (22%) too high. In rev-vdW-DF2, 29 differences between them of over 0.2 eV (0.87 on average) were 58% off, and 86% had the right sign. So rev-vdW-DF2 missed our pass mark (0.2 eV and 25%, with differences under 50% off and 85% right in sign). RPBE met it. Trends between faces are barely tested. No measured case had a halogen, a precursor or a large ligand, or was on Mo or a silicide.", "That check is of clean faces. Among spectators only two values were checked, water's binding among O on Ru and CO's barrier to burning among O on Rh (with 0.44 of a layer, against the measured 0.5), and the mean absolute error was 0.18 eV (20% of the mean size) in rev-vdW-DF2, 0.33 (37%) in r²SCAN+rVV10, 0.18 (21%) in optB88-vdW and 0.27 (30%) in RPBE. These are too few for a pass.", "A lower arrangement may exist. A fragment that is no step's reactant has seldom had such a start.", "Of 161 random states and tops on covered faces, a search twice as long from another seed found one lower by over 0.1 eV for 29 (18%), by 1.12 eV at most, and only a higher one for 25. It found one for 1 of the 2 that had none.", "In 14 random cases with no spin in the narrower cells, VASP's r²SCAN+rVV10 gave the saddles' heights over their two ends within 0.008 eV of this program's on average (1.0% of their mean size), and 0.04 eV at worst."], "outcome": "The top is a saddle that was converged on DFT's forces, with a negative curvature along its mode. DFT relaxations from its two sides gave the structures before and after it. Those could stop at 0.05 eV/Å, so either may be a shelf and no true minimum.", "top_above_the_reactants_eV": {"covered": {"rev-vdW-DF2": 0.13, "r²SCAN+rVV10": 0.15, "optB88-vdW": 0.11, "RPBE": 0.07, "range": "0.08 eV, 70% of their mean size (0.04 eV without RPBE)"}, "clean": {"rev-vdW-DF2": 0.1, "r²SCAN+rVV10": 0.12, "optB88-vdW": 0.07, "RPBE": 0.03}}, "top_above_the_free_molecule_eV": {"covered": {"rev-vdW-DF2": -2.59, "r²SCAN+rVV10": -2.91, "optB88-vdW": -2.39, "RPBE": -1.93, "range": "0.98 eV, 40% of their mean size (0.52 eV without RPBE)", "signs": "agree"}, "clean": {"rev-vdW-DF2": -2.59, "r²SCAN+rVV10": -2.93, "optB88-vdW": -2.37, "RPBE": -2.0}}, "top_above_the_products_eV": {"covered": {"rev-vdW-DF2": 0.19, "r²SCAN+rVV10": 0.2, "optB88-vdW": 0.17, "RPBE": 0.17, "range": "0.03 eV, 16% of their mean size (0.03 eV without RPBE)"}, "clean": {"rev-vdW-DF2": 0.22, "r²SCAN+rVV10": 0.23, "optB88-vdW": 0.2, "RPBE": 0.2}}, "reaction_energy_eV": {"covered": {"rev-vdW-DF2": -0.06, "r²SCAN+rVV10": -0.05, "optB88-vdW": -0.06, "RPBE": -0.1, "range": "0.05 eV, of values near zero (0.01 eV without RPBE)", "signs": "agree"}, "clean": {"rev-vdW-DF2": -0.12, "r²SCAN+rVV10": -0.12, "optB88-vdW": -0.13, "RPBE": -0.17}}, "rise_of_the_top_from_the_clean_face_eV": {"rev-vdW-DF2": 0.0, "r²SCAN+rVV10": 0.03, "optB88-vdW": -0.02, "RPBE": 0.07, "range": "0.09 eV, of values near zero (0.05 eV without RPBE)", "signs": "too near zero to tell"}, "rates": {"about": "By transition-state theory, at kT/h over the highest in free energy of the top and the two sides, with no tunnelling, diffusion or count of equivalent paths. Where two fragments meet, a constant is per site, and is to be multiplied by both coverages. The adsorbate's atoms vibrate harmonically on a rigid slab, with imaginary modes and those under 50 cm⁻¹ raised to that, which understates the entropy of what is loosely bound. They leave out the layer's own vibrations and the entropy of its arrangements.", "°C": [200, 300, 400], "forward": {"rev-vdW-DF2_zero_point_change_to_the_top_eV": -0.07, "rev-vdW-DF2_prefactor_over_the_top_at_300_°C_per_s": "2.6e+13", "log10_rate_constant_per_s": {"rev-vdW-DF2": [12.7, 12.9, 13.1], "r²SCAN+rVV10": [12.4, 12.7, 12.9], "optB88-vdW": [12.9, 13.0, 13.1], "RPBE": [13.0, 13.1, 13.1], "range": [0.6, 0.4, 0.2], "range_without_RPBE": [0.5, 0.3, 0.2]}}, "backward": {"rev-vdW-DF2_zero_point_change_to_the_top_eV": -0.01, "rev-vdW-DF2_prefactor_over_the_top_at_300_°C_per_s": "1.4e+13", "log10_rate_constant_per_s": {"rev-vdW-DF2": [11.2, 11.6, 11.9], "r²SCAN+rVV10": [11.0, 11.5, 11.8], "optB88-vdW": [11.4, 11.7, 12.0], "RPBE": [11.1, 11.4, 11.6], "range": [0.4, 0.3, 0.4], "range_without_RPBE": [0.4, 0.2, 0.2]}}, "from_the_gas": {"about": "Of an ideal gas that is trapped at every collision, and then either leaves or takes this step, on 15 sites a nm². It assumes a free way to where the path begins, which may be a ready hole in the layer, so the real chance may be orders of magnitude lower.", "collisions_per_site_and_s_at_10_Pa": [22000.0, 20000.0, 18000.0], "log10_chance_per_collision_if_the_way_in_is_free": {"rev-vdW-DF2": [0.0, 0.0, 0.0], "r²SCAN+rVV10": [0.0, 0.0, 0.0], "optB88-vdW": [0.0, 0.0, 0.0], "RPBE": [0.0, 0.0, 0.0], "range": [0.0, 0.0, 0.0], "range_without_RPBE": [0.0, 0.0, 0.0]}}}, "in_rev-vdW-DF2": {"apart": {"BH3*": "B to 3 Rh; H to 1 Rh (×3)", "BH2*": "B to 3 Rh; H to 1 Rh", "H*": "H to 3 Rh"}, "along_the_path": {"before": {"eV_against_the_top_on_the_structures_mesh": -0.09, "parting_B1–H2_Å": 1.41, "bonded": "B to 3 Rh; H to 1 Rh (×2)"}, "top": {"eV_against_the_top_on_the_structures_mesh": 0.0, "parting_B1–H2_Å": 2.12, "bonded": "B to 3 Rh; H to 1 Rh (×2)"}, "after": {"eV_against_the_top_on_the_structures_mesh": -0.16, "parting_B1–H2_Å": 2.77, "bonded": "B to 3 Rh; H to 3 Rh; H to 1 Rh"}}, "at_the_top": {"bonds_to_the_slab_Å": {"B1–Rh(s)": [2.11, 2.12, 2.12], "H2–Rh(s)": [1.58], "H4–Rh(s)": [1.65]}, "own_bonds_Å": {"B1–H3": 1.21, "B1–H4": 1.47}, "bader_charge_e": 0.16, "bader_charges_e": {"B1": 0.88, "H2": -0.02, "H3": -0.52, "H4": -0.18}, "work_function_eV": {"the_layer_alone": 5.93, "with_it": 5.91}, "wavenumbers_cm-1": "181i 276 310 320 412 492 546 706 976 1797 2003 2512", "to_the_nearest_spectators_Å": ["H2–F(l) 2.63", "H4–F(l) 2.80"], "structure_Å": "B1 0.00 0.00 1.26; H2 -0.11 2.11 1.37; H3 -0.41 -0.10 2.39; H4 1.32 -0.61 1.48; Rh(s) -1.35 -0.74 -0.20; Rh(s) 1.38 -0.77 -0.16; Rh(s) 0.02 1.60 -0.11; F(l) 1.14 4.07 2.61; F(l) 3.89 -0.70 2.58"}}, "notes": ["Some of the clean face's values are from a cell of another width."], "doubts": ["The barrier to getting through the layer from the gas has no estimate here, and may be what limits this step."], "run_times": ["a search for a fragment's layers with the learned potential PET-MAD (184 atoms): 4,902 s on 16 vCPUs (AMD EPYC).", "anneals by molecular dynamics, and relaxations with a learned potential, and not DFT (128 atoms): 99 s on one shared H100.", "relaxations with a learned potential, and not DFT (128 atoms): 2 s on one shared H100.", "rev-vdW-DF2 relaxation of a slab in our DFT code, 4 runs (128 atoms): 282 to 428 s each on 16 vCPUs (AMD EPYC).", "rev-vdW-DF2 single point on a slab in our DFT code, with a search for lower electronic states, 3 runs (128 atoms): 104 to 2,424 s each on 16 vCPUs (AMD EPYC, Intel Xeon).", "a search for a fragment's poses with the learned potential PET-MAD (104 atoms): 217 s on 16 vCPUs (AMD EPYC).", "a search for a step's saddles with the learned potential PET-MAD, 2 runs (104 to 132 atoms): 750 to 1,710 s each on 16 vCPUs (AMD EPYC).", "a search for a fragment's poses among spectators with the learned potential PET-MAD (132 atoms): 419 s on 16 vCPUs (Intel Xeon).", "rev-vdW-DF2 search for a saddle and its ends in our DFT code, with the learned potential PET-MAD choosing the steps (132 atoms): 1,473 s on 16 vCPUs (AMD EPYC).", "r²SCAN+rVV10 single point on a slab in our DFT code, with a search for lower electronic states, 2 runs (128 to 132 atoms): 475 to 762 s each on 16 vCPUs (AMD EPYC, Intel Xeon).", "optB88-vdW single point on a slab in our DFT code, with a search for lower electronic states, 2 runs (128 to 132 atoms): 180 to 548 s each on 16 vCPUs (AMD EPYC, Intel Xeon).", "RPBE single point on a slab in our DFT code, with a search for lower electronic states, 2 runs (128 to 132 atoms): 91 to 114 s each on 16 vCPUs (AMD EPYC).", "a run of our DFT code that needed more memory (132 atoms): 989 s on 16 vCPUs (AMD EPYC).", "rev-vdW-DF2 single point on a slab in our DFT code, with a search for lower electronic states (132 atoms): 1,703 s on 32 vCPUs (Intel Xeon).", "rev-vdW-DF2 force constants of an adsorbate by finite differences in our DFT code (132 atoms): 1,274 s on 16 vCPUs (Intel Xeon)."]}